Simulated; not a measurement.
{"formula": "InGaWO6", "space_group": "P-31c", "property": "relaxed structure and formation energy", "method": {"name": "r²SCAN", "program": "dft", "known_error": "On oxides and halides in our tests, it missed measured formation enthalpies by 0.07 eV per atom and volumes by 1% on average. Its competing phases and elements may have used any of our builds. Put on one zero, their energies agreed within 0.13 meV per atom in nine of ten, but about one magnetic run in fifty ended in another state."}, "notes": ["A learned potential took the relaxation's first steps, and DFT finished it. No distortion of lower symmetry was looked for, except any that an order of spins or orbitals brings, so the crystal may be unstable against one.", "The values with spin–orbit coupling rest on a further run, with no atom moved. All the others leave it out.", "The hull is built from a list of measured and predicted phases of these elements, in the same method. Most of those were relaxed by a learned potential and then loosely by DFT, which in a few left the potential's cell as it was.", "In our tests the cohesive energies of 22 transition metals missed by 0.4 eV per atom on average, and a compound carries its elements' errors in proportion.", "Our list of phases has no other structure of this formula, so none was compared.", "In a wide-gap oxide of Ti, V, Nb, Ta, Mo or W, the gap in r²SCAN is typically 0 to 15% below the measured edge of absorption, by our tests."], "values": {"formation_energy_eV_per_atom": -2.08, "energy_above_hull_meV_per_atom": 42, "cohesive_energy_eV_per_atom": 5.44, "band_gap_eV": 3.09, "gap_is_direct": false, "least_direct_gap_eV": 3.24, "density_g_per_cm3": 7.54, "volume_Å3_per_atom": 11.37, "magnetic_order": "none", "formation_energy_with_spin_orbit_eV_per_atom": -2.074, "band_gap_with_spin_orbit_eV": 3.07, "least_direct_gap_with_spin_orbit_eV": 3.2, "dimensions_of_bonding": 3, "is_polar": false, "nearest_neighbours_Å": {"W–O": 1.92, "Ga–O": 1.97, "In–O": 2.19}, "neighbours": {"In": "6 O at 2.19 Å [InO₆ octahedron]", "Ga": "6 O at 1.97 Å [GaO₆ octahedron, angles 81 to 94°]", "W": "6 O at 1.92 Å [WO₆ octahedron, angles 84 to 93°]", "O": "1 W at 1.92 Å, 1 Ga at 1.97 Å and 1 In at 2.19 Å"}, "shortest_distances_of_other_pairs_Å": {"Ga–W": 2.92, "In–Ga": 3.72, "In–W": 3.72}, "lowest_mixture_of_other_formulas": [{"formula": "InGaO3", "space_group": "P6_3/mmc", "share_of_atoms": 0.556, "formation_energy_eV_per_atom": -1.971, "structure_is_from": "the Materials Project"}, {"formula": "WO3", "space_group": "Pbcn", "share_of_atoms": 0.444, "formation_energy_eV_per_atom": -2.313, "structure_is_from": "the Materials Project"}], "energy_above_that_mixture_meV_per_atom": 42}, "structure": {"cell": {"a": 5.064, "c": 9.211}, "sites": [["In", "2b", 0, 0, 0], ["Ga", "2c", "1/3", "2/3", 0.25], ["W", "2d", "2/3", "1/3", 0.25], ["O", "12i", 0.0084, 0.3593, 0.6356]], "relaxed_in": "r²SCAN", "before_relaxation": {"source": "a calculated one from the Alexandria database", "space_group": "P-31c", "cell": {"a": 5.152, "c": 9.336}, "sites": [["In", "2b", 0, 0, 0], ["Ga", "2c", "1/3", "2/3", 0.25], ["W", "2d", "2/3", "1/3", 0.25], ["O", "12i", 0.0076, 0.3585, 0.6354]]}}, "notes_on_the_results": {"notes": ["Through its 6 O, In shares corners with 6 Ga and 6 W. Through its 6 O, Ga shares edges with 3 W, and corners with 6 In. Through its 6 O, W shares edges with 3 Ga, and corners with 6 In.", "The formation energy is relative to tetragonal In, α-Ga, bcc W and O₂ molecules.", "No moments survive from a start with parallel spins.", "The band gap is indirect, from a point near k = (0.25, 0, 0) to a point near k = (0.34, 0.31, 0.34). The least direct gap lies at M. Here k is in the reciprocal axes of the conventional cell."]}, "run_times": {"relaxation_and_ground_state": ["The learned potential PET-MAD, first guess at the structure, which DFT may not use (18 atoms): 18 s on 4 vCPUs (Intel Xeon).", "r²SCAN single point, 3 runs (18 atoms): from 5 s (48 k-points) to 16 s (256 k-points) on 4 vCPUs (AMD EPYC), summing to 32 s.", "r²SCAN relaxation (18 atoms, 48 k-points, 5 steps): 12 s on 4 vCPUs (AMD EPYC).", "r²SCAN single point with band energies, 3 runs (18 atoms, 48 k-points): from 14 s (bands at 52 k-points) to 14 s (bands at 42 k-points) on 4 vCPUs (AMD EPYC), summing to 42 s.", "r²SCAN+SOC single point with band energies (18 atoms, 48 k-points, bands at 11 k-points): 10 s on 16 vCPUs (AMD EPYC).", "Together these used 9.6 vCPU-minutes."]}}